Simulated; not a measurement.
{"formula": "Cs2NdTmSe4", "space_group": "P2/m", "property": "relaxed structure and formation energy", "method": {"name": "r²SCAN+rVV10", "program": "our DFT code"}, "notes": ["A learned potential took the relaxation's first steps, and DFT finished it. No distortion of lower symmetry was looked for, except any that an order of spins or orbitals brings, so the crystal may be unstable against one.", "The hull is built from a list of measured and predicted phases of these elements, in the same method. Most of those were relaxed by a learned potential and then loosely by DFT, which in a few left the potential's cell as it was.", "A label such as Cs1 counts that element's sites, in the structure's order.", "The formation energy is relative to bcc Cs, double hcp Nd, hcp Tm (taken without spin, though weak 5d moments would lower that metal by about 25 meV per atom in r²SCAN with 4f frozen) and trigonal Se.", "Our list of phases has no other structure of this formula, so none was compared.", "Nd and Tm are calculated as trivalent, with their 4f electrons held in the core, so those moments and levels are left out. Their PAW files are pslibrary's, regenerated with an added f projector that was set by agreement with VASP.", "Holding 4f in the core leaves false steps in formation energy from one lanthanide to the next. The energy above the hull mostly cancels these steps. A frozen 4f shell overstates the lanthanides' contraction. In our r²SCAN tests against measured cells, insulators' volumes were typically 2% too large with Pr or Nd and 1 to 2% too small with Dy to Tm, against 0.5% too large with Y, La or Lu. Tm's empty 4f level may really lie below the conduction band, and narrow the gap.", "The gap in r²SCAN+rVV10 is usually too narrow, unless a real 4f level lies inside it."], "values": {"formation_energy_eV_per_atom": -2.021, "energy_above_hull_meV_per_atom": 10, "band_gap_eV": 2.05, "gap_is_direct": true, "least_direct_gap_eV": 2.05, "density_g_per_cm3": 5.7, "volume_Å3_per_atom": 32.56, "magnetic_order_without_4f_moments": "none", "dimensions_of_bonding": 3, "is_polar": false, "nearest_neighbours_Å": {"Tm–Se": 2.85, "Nd–Se": 2.96, "Cs–Se": 3.53}, "neighbours": {"Cs1": "6 Se at 3.61 Å", "Cs2": "6 Se at 3.53 Å", "Nd": "6 Se (4 at 2.96 and 2 at 2.97 Å) [NdSe₆ octahedron, angles 84 to 96°]", "Tm": "6 Se (2 at 2.85 and 4 at 2.87 Å) [TmSe₆ octahedron, angles 85 to 95°]", "Se1": "1 Tm at 2.85 Å, 2 Nd at 2.96 Å and 3 Cs (2 at 3.53 and 1 at 3.61 Å)", "Se2": "2 Tm at 2.87 Å, 1 Nd at 2.97 Å and 3 Cs (1 at 3.53 and 2 at 3.61 Å)"}, "lowest_mixture_of_other_formulas": [{"formula": "CsNdSe2", "space_group": "P6_3/mmc", "share_of_atoms": 0.5, "formation_energy_eV_per_atom": -2.032, "structure_is_by_analogy": true}, {"formula": "CsTmSe2", "space_group": "R-3m", "share_of_atoms": 0.5, "formation_energy_eV_per_atom": -2.029, "structure_is_by_analogy": true}], "energy_above_that_mixture_meV_per_atom": 10}, "structure": {"cell": {"a": 7.365, "b": 4.248, "c": 8.677, "beta": 106.39}, "sites": [["Cs", "1a", 0, 0, 0], ["Cs", "1e", 0.5, 0.5, 0], ["Nd", "1f", 0, 0.5, 0.5], ["Tm", "1g", 0.5, 0, 0.5], ["Se", "2m", 0.2409, 0, 0.6902], ["Se", "2n", 0.2816, 0.5, 0.3141]], "relaxed_in": "r²SCAN+rVV10", "before_relaxation": {"source": "a calculated one from the Alexandria database", "space_group": "P2/m", "cell": {"a": 7.472, "b": 4.311, "c": 8.748, "beta": 106.5}, "sites": [["Cs", "1a", 0, 0, 0], ["Cs", "1e", 0.5, 0.5, 0], ["Nd", "1f", 0, 0.5, 0.5], ["Tm", "1g", 0.5, 0, 0.5], ["Se", "2m", 0.2396, 0, 0.6887], ["Se", "2n", 0.2815, 0.5, 0.3152]]}}, "notes_on_the_results": {"notes": ["Through its 6 Se, Nd shares edges with 2 Nd and 4 Tm. Through its 6 Se, Tm shares edges with 4 Nd and 2 Tm. That count leaves out Cs.", "No moments survive from a start with parallel spins.", "The band gap is direct, at Γ."], "on_the_method": {"known_error": "On compounds with a large volume per atom in our tests, it missed measured formation enthalpies by 0.06 eV per atom and volumes by 1.7% on average. Its competing phases and elements may have used any of our builds. Put on one zero, their energies agreed within 0.13 meV per atom in nine of ten, but about one magnetic run in fifty ended in another state."}}, "run_times": {"relaxation_and_ground_state": ["The learned potential PET-OMat, first guess at the structure, which DFT may not use (8 atoms): 8 s on 4 vCPUs (AMD EPYC).", "Our DFT code, r²SCAN+rVV10 single point, 2 runs (8 atoms): 15 s (36 k-points, spin-polarised) and 40 s (144 k-points) on 4 vCPUs (Intel Xeon).", "Our DFT code, r²SCAN+rVV10 relaxation (8 atoms, 36 k-points, 5 steps): 26 s on 4 vCPUs (Intel Xeon).", "Our DFT code, r²SCAN+rVV10 single point with band energies (8 atoms, 36 k-points, bands at 96 k-points): 9 s on 16 vCPUs (Intel Xeon).", "Our DFT code, r²SCAN+rVV10 single point with band energies (8 atoms, 36 k-points, bands at 21 k-points): 19 s on 4 vCPUs (Intel Xeon).", "Together these used 9.6 vCPU-minutes."]}}